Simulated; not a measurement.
{"formula": "CuGaSeS", "space_group": "I2_12_12_1", "property": "point defect", "of": {"defect": "Fe on Cu's site"}, "method": {"name": "DD-RSH-CAM supercell at one k-point, with the atoms held where r²SCAN left them after a search in PBEsol, and corrected for its size", "program": "VASP 6.6.1, with our DFT code for the band gap and the permittivities, and pydefect 0.10.1 for the correction", "known_error": "Only four levels of V to Ni in semiconductors were checked, which were 0.5 eV from measured ones on average and up to 1.2."}, "notes": ["Charges from +3 to −3 were calculated, in a supercell of 48 atoms whose images lie 10.2 Å apart. There, at one mean-value k-point, away from Γ, VASP relaxed 37 defect structures with PBEsol, and then, with r²SCAN, the best at each charge that the defect held. A relaxation stops, often at its first step in the second functional, once it is predicted to gain under 4 meV more in the first or 8 meV in the second, and that gain is counted. One that runs out of steps may have up to 50 meV left. The size correction (after Kumagai and Oba) uses a static permittivity of 10.4 to 11.2 by axis.", "Where Fe has a partly filled d or f shell, its levels are less sure, since its structures and spins come from semilocal functionals, and a hybrid too can misplace such a shell.", "Only the nearest neighbours are listed, so longer bonds may be left out.", "The remaining notes are on the crystal's structure and ground state.", "r²SCAN puts Cu's and Ag's filled d levels too high, so such a compound's gap is typically 0.6 to 1.1 eV too narrow, and can close."], "caution": "Some of these results are doubtful; see the notes after them.", "structure": {"cell": {"a": 5.437, "b": 5.477, "c": 10.821}, "sites": [["Cu", "4c", 0, 0.25, 0.1101], ["Ga", "4c", 0, 0.25, 0.6216], ["Se", "4a", 0.7593, 0, 0.25], ["S", "4b", 0.25, 0.9949, 0]], "relaxed_in": "r²SCAN", "starting_structure": "a calculated one from the Materials Project"}, "values": {"host_band_gap_eV": 2.3, "stable_charges": [1, 0], "further_charges_may_be_stable": true, "transition_levels": [{"charges": "+1/0", "above_valence_band_eV": null, "below_conduction_band_eV": null}]}, "ground_state": {"method": "r²SCAN", "program": "our DFT code", "energy_above_hull_meV_per_atom": 8, "magnetic_order": "none"}, "notes_on_the_results": {"notes": ["VASP then ran DD-RSH-CAM on four of the defect's structures and on the perfect cell, with the atoms held. Those are the states that were stable in r²SCAN or might become so, with any other spin that lay lowest in PBEsol but that neither of the two could hold, and the hybrid hasn't tested any other charge. The valence-band top is the perfect cell's highest level, moved by r²SCAN's step from its k-point to the true top, and the gap of 2.3 eV is DD-RSH-CAM's by our DFT code. DD-RSH-CAM's share of exact exchange falls from 100% at short range to 12% at long range, which is the inverse of the crystal's electronic permittivity, and is half way between at 0.4 Å. In our tests DD-RSH-CAM gives Cu₂O its measured gap, but makes those of CuCl, CuBr and CuI 0.5 to 0.8 eV too wide.", "As the Fermi level rises through the gap, the defect's charge goes from +1 to 0. (+1/0) isn't settled: at a charge of 0, a further electron may well be held like the one before it, but this method can't show by how much. It isn't known whether the defect can turn negative.", "Counting from the valence-band top, the study from r²SCAN's energies, in HSE06's gap of 1.7 eV, has (+1/0) at 1.03 eV. That puts (+1/0) 0.71 eV below HSE06's conduction-band bottom.", "At a charge of +1, with four unpaired electrons and 97% of the atoms' spin on one Fe, it has 2 S at 2.34 Å and 2 Se at 2.46 Å, where Cu had 2 S at 2.28 Å and 2 Se at 2.42 Å.", "In DD-RSH-CAM some of the charge is in a band at a charge of +3 and −1, so those are left out.", "These further numbers aren't settled. By DD-RSH-CAM's own states, at +3, +1, 0 and −1, (+1/0) lies 0.40 eV inside the conduction band."]}, "run_times": {"this_property": ["Our DFT code, r²SCAN DFPT permittivity and Born charges with their ground state (8 atoms, 128 k-points, 10×10×10 k-mesh for the density and further k-points of its own for the field's response): 82 s on 16 vCPUs (AMD EPYC).", "Our DFT code, RPA@r²SCAN dielectric matrix at one q-point with its ground state (8 atoms, 4 k-points, 672 empty bands, 150 eV screening cutoff): 14 s on 16 vCPUs (AMD EPYC).", "Our DFT code, DD-RSH-CAM single point (8 atoms, 5×5×5 k-mesh): 95 s on 16 vCPUs (AMD EPYC).", "Our DFT code, DD-RSH-CAM's screened stand-in single point with band energies (8 atoms, 5×5×5 k-mesh, bands at 1 k-point): 87 s on 16 vCPUs (AMD EPYC).", "Our DFT code, r²SCAN single point (8 atoms, 72 k-points): 7 s on 4 vCPUs (Intel Xeon 6975P-C).", "Our DFT code, HSE06 single point with band energies (8 atoms, 5×5×5 k-mesh, bands at 1 k-point): 80 s on 16 vCPUs (AMD EPYC).", "Our DFT code, r²SCAN single point with band energies (8 atoms, 128 k-points, bands at 4 k-points): 19 s on 4 vCPUs (AMD EPYC).", "Our DFT code, r²SCAN DFPT Γ-point phonons, permittivity and Born charges with their ground state (8 atoms, 128 k-points, 10×10×10 k-mesh for the density and further k-points of its own for the field's response): 81 s on 16 vCPUs (AMD EPYC).", "pydefect, finite-size charge corrections, 43 runs: 2 to 3 s each on 4 vCPUs, summing to 97 s.", "Its runs, timed or not, include those on the perfect crystal, and the semilocal search for the defect's structures."]}}